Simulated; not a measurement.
{"formula": "La5CoGa", "space_group": "C2/c", "property": "plasma frequency and Fermi velocity", "method": {"name": "r²SCAN", "program": "The DFT code and BoltzTraP2 26.3.1", "known_error": "In our tests on 28 metals, its plasma frequencies missed the measured ones by 13% in the median and were mostly too high, most of all in the magnets Fe and FeSn, at 1.7 and 2.6 times the measured."}, "notes": ["BoltzTraP2 interpolated the bands from 2835 irreducible k-points. The sums over the Fermi surface are at 300 K, without spin–orbit coupling. The plasma frequency is Drude's, unscreened. All electrons are taken to have one mean free path λ, which isn't calculated. Correlations that make electrons heavier are left out.", "These are the figures of the magnetic order that is given, and can change much with that order.", "The remaining notes are on the crystal's structure and ground state.", "r²SCAN puts the magnetic metals Cr, Fe and Co too low in energy beside many of their compounds, so one that has been made can seem unstable, most of all where that element is among its competing phases."], "caution": "The crystal's structure or ground state is in some doubt; see the notes after the results.", "structure": {"cell": {"a": 10.338, "b": 7.205, "c": 11.677, "beta": 105.55}, "sites": [["La", "4e", 0, 0.0412, 0.25], ["La", "8f", 0.103, 0.309, 0.5415], ["La", "8f", 0.2373, 0.2143, 0.1405], ["Co", "4a", 0, 0, 0], ["Ga", "4e", 0, 0.472, 0.25]], "relaxed_in": "r²SCAN", "starting_structure": "a calculated one from the Alexandria database"}, "values": {"plasma_frequency_eV": 1.98, "rms_fermi_velocity_1e5_m_per_s": 2.34, "resistivity_times_mean_free_path_1e-16_ohm_m2": 31.3, "lowest_plasma_frequency_eV": 1.61, "highest_plasma_frequency_eV": 2.16, "resistivity_times_mean_free_path_along_best_axis_1e-16_ohm_m2": 27.6, "resistivity_times_mean_free_path_along_worst_axis_1e-16_ohm_m2": 42.8, "spin_polarisation_of_current_percent": 3}, "ground_state": {"method": "r²SCAN", "program": "dft", "energy_above_hull_meV_per_atom": 99, "magnetic_order": "ferromagnetic", "kind_of_order_is_decided_in_this_method": false}, "notes_on_the_results": {"notes": ["The plasma frequency is 2.16 eV at 12° from the normal to the bc plane, 2.14 along b and 1.61 at 12° from c, with a root mean square of 1.98.", "The resistivity times λ is 42.8 × 10⁻¹⁶ Ω m² at 11° from c and 27.6 across that direction, with a harmonic mean of 31.3.", "The mean plasma frequency is 1.42 eV for the majority spin and 1.38 eV for the minority spin, which add in squares. In these sums the two spins have 0.43 and 0.40 states per eV and atom, with root-mean-square velocities of 2.33 and 2.34 × 10⁵ m/s. With one relaxation time, the current's spin polarisation is 3%, in favour of the majority spin.", "The remaining notes are on the crystal's structure and ground state.", "DFT often gives a metal weak moments that the real one lacks, so this one's may not be real."]}, "run_times": {"this_property": ["r²SCAN single point with band energies, 14 runs (14 atoms, 256 k-points, spin-polarised): from 3.1 min to 5.6 min (both of those: bands at 567 k-points) on 16 vCPUs, summing to 67 min.", "BoltzTraP2, band interpolation and Boltzmann transport, 5 runs (14 atoms, 20 bands): from 5 s (57 irreducible k-points) to 43 s (2,835 irreducible k-points) on 4 vCPUs, summing to 69 s.", "Together these used 18 vCPU-hours."]}}